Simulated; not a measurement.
{"formula": "ZrPdAl2", "space_group": "Cmcm", "property": "plasma frequency and Fermi velocity", "method": {"name": "r²SCAN", "program": "The DFT code and BoltzTraP2 26.3.1", "known_error": "In our tests on 28 metals, its plasma frequencies missed the measured ones by 13% in the median and were mostly too high, most of all in the magnets Fe and FeSn, at 1.7 and 2.6 times the measured."}, "notes": ["BoltzTraP2 interpolated the bands from 261 irreducible k-points. The sums over the Fermi surface are at 300 K, without spin–orbit coupling. The plasma frequency is Drude's, unscreened. All electrons are taken to have one mean free path λ, which isn't calculated. Correlations that make electrons heavier are left out."], "structure": {"cell": {"a": 4.23, "b": 9.914, "c": 6.502}, "sites": [["Zr", "4c", 0, 0.0727, 0.25], ["Pd", "4c", 0, 0.7927, 0.25], ["Al", "8f", 0, 0.3682, 0.0487]], "relaxed_in": "r²SCAN", "starting_structure": "a calculated one from the Alexandria database"}, "values": {"plasma_frequency_eV": 3.89, "rms_fermi_velocity_1e5_m_per_s": 5.27, "resistivity_times_mean_free_path_1e-16_ohm_m2": 18.5, "lowest_plasma_frequency_eV": 3.55, "highest_plasma_frequency_eV": 4.27, "resistivity_times_mean_free_path_along_best_axis_1e-16_ohm_m2": 15.5, "resistivity_times_mean_free_path_along_worst_axis_1e-16_ohm_m2": 21.3}, "ground_state": {"method": "r²SCAN", "program": "dft", "energy_above_hull_meV_per_atom": 35, "magnetic_order": "none"}, "notes_on_the_results": {"notes": ["The plasma frequency is 4.27 eV along b, 3.83 along a and 3.55 along c, with a root mean square of 3.89. On their own k-mesh, these sums have 0.36 states per eV and atom at the Fermi level.", "The resistivity times λ is 15.5 × 10⁻¹⁶ Ω m² along b, 19.8 along a and 21.3 along c, with a harmonic mean of 18.5."]}, "run_times": {"this_property": ["r²SCAN single point with band energies (8 atoms, 320 k-points, bands at 108 k-points): 12 s on 4 vCPUs (AMD EPYC).", "r²SCAN single point with band energies, 2 runs (8 atoms, 320 k-points): 7 s (bands at 261 k-points) and 12 s (bands at 320 k-points) on 16 vCPUs (AMD EPYC).", "BoltzTraP2, band interpolation and Boltzmann transport, 2 runs (8 atoms, 4 bands): 5 s (108 irreducible k-points) and 6 s (261 irreducible k-points) on 4 vCPUs (AMD EPYC).", "Together these used 6.6 vCPU-minutes."]}}